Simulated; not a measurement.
{"material": "amorphous Zr₆₂Nb₂₂P₁₀Si₆", "family": "amorphous metals", "design": {"base": "Zr", "second": "P", "second_percent": 10, "third": "Si", "third_percent": 6, "fourth": "Nb", "fourth_percent": 22}, "nominal_atomic_percent": {"Nb": 22.0, "P": 10.0, "Si": 6.0, "Zr": 62.0}, "method": "One cell of this glass, which learned potentials quenched from the melt and DFT then relaxed. One cell's values scatter about the glass's. So fast a quench leaves more disorder than a real glass has, and the composition may really crystallise or unmix. VASP then calculated the cells in r²SCAN at one k-point, without spin. A cell counts as relaxed if no force is over 0.15 eV/Å. For the moduli, our DFT code relaxed the atoms of this cell further, to a tolerance of 0.01 eV/Å, in r²SCAN at one k-point, at VASP's volume and with spin treated as in VASP. No atom moved by more than 0.09 Å. Our DFT code then relaxed the atoms again under each of six strains, at ±1%. A cell gives no moduli if an atom then moves by over 0.15 Å. One k-point is coarse for a metal, so a finer mesh could move the moduli either way. The moduli are Voigt's averages, an upper bound. Neighbours are counted within the mean of their solid-angle shells (but within 0.4 Å of the sum of their covalent radii for a pair of B or P with B, Si, P or Ge), and their means are over the atoms. The mean bond length averages each kind of bond's median. The formation energy is from the elements' crystals and molecules, whose runs had their own cutoff and k-meshes, with no correction.", "check_against_measurements": {"summary": "Against measurements on amorphous metals, this method's mean error, and its root-mean-square error in a change, were: density 3% high and 9% (31 cases); Young's modulus 9% low and 17% (58 cases, and 2 with no value). Over amorphous materials of all sorts, they were 1% high and 2% for 50 bond lengths, and 1% high and 13% for 53 coordination numbers. No formation energy or thermal conductivity was compared. Magnetisations were compared almost only for alloys rich in Fe, Co and Ni. The spins start parallel, so a dilute alloy can keep a moment here and really be no ferromagnet, as Co₄₅Y₅₅ did, with 0.12 T. Moduli for which DFT relaxed the atoms under strain, as here, weren't compared with measurements. In those that were, a learned potential proposed how the atoms shift, which relaxes them less fully, and so gives stiffer values. So this record's method is probably further below measured moduli, on average, than that comparison shows.", "properties": {"density": {"bar": "missed, with an error in a change of 9%, against a bar of 5.5% and 80% for predicting no change", "least_change_taken_as_resolved": "10%"}, "Young's modulus": {"bar": "unchecked", "least_change_taken_as_resolved": "22%"}}}, "atoms_in_the_cell": {"Nb": 22, "P": 10, "Si": 6, "Zr": 62}, "density_g_per_cm3": 6.597, "youngs_modulus_gpa": 87.44, "mean_coordination": 11.92, "mean_bond_length_angstrom": 3.091, "formation_energy_ev_per_atom": -0.307, "bulk_modulus_gpa": 113.439, "shear_modulus_gpa": 31.877, "failures": [], "structure_from_the_learned_potential": {"cubic_cell_side_angstrom": 12.719, "positions_angstrom": {"Nb": [[4.59, 0.043, 1.372], [4.639, 8.417, 6.912], [7.675, 8.779, 3.0], [3.006, 6.127, 6.788], [11.7, 5.133, 1.137], [6.976, 6.866, 11.806], [7.944, 5.952, 3.721], [0.309, 10.404, 8.158], [10.945, 5.046, 7.87], [11.44, 2.437, 3.079], [1.438, 0.091, 8.836], [3.61, 5.04, 1.593], [0.068, 9.816, 3.216], [4.015, 2.488, 2.341], [6.896, 1.747, 1.378], [6.199, 4.641, 0.983], [5.556, 1.502, 6.748], [12.133, 12.495, 2.471], [9.467, 2.828, 8.64], [4.862, 10.253, 1.09], [7.879, 9.238, 0.343], [7.955, 2.067, 6.267]], "P": [[10.277, 1.451, 10.605], [12.204, 2.602, 0.678], [12.263, 9.348, 5.796], [9.022, 3.43, 4.252], [8.01, 6.713, 1.37], [4.055, 2.361, 4.917], [12.602, 6.185, 11.604], [1.169, 10.946, 10.557], [3.074, 8.511, 0.24], [5.342, 11.337, 9.659]], "Si": [[2.26, 1.783, 10.721], [6.007, 4.635, 10.988], [7.475, 11.022, 4.493], [3.324, 7.244, 9.153], [8.861, 7.318, 8.026], [0.53, 1.472, 6.806]], "Zr": [[10.659, 10.353, 1.075], [5.382, 4.569, 6.404], [9.072, 4.086, 1.551], [7.894, 2.568, 11.476], [6.475, 12.244, 11.842], [11.247, 7.252, 9.539], [0.615, 7.076, 4.383], [8.708, 8.616, 10.441], [9.934, 1.037, 0.605], [4.596, 2.478, 12.048], [6.518, 3.211, 8.78], [10.34, 7.56, 2.593], [3.63, 4.15, 9.546], [0.502, 7.585, 1.071], [9.363, 11.713, 11.019], [10.085, 10.262, 4.264], [5.23, 6.849, 4.463], [3.067, 4.756, 4.382], [1.418, 1.834, 4.268], [9.036, 0.804, 3.63], [3.845, 6.15, 11.74], [8.878, 12.147, 6.468], [6.054, 6.607, 8.814], [1.783, 1.257, 1.031], [2.765, 2.924, 7.157], [8.61, 5.314, 9.939], [12.371, 12.022, 5.456], [0.473, 4.461, 6.202], [12.711, 2.696, 9.138], [11.529, 9.923, 10.86], [3.161, 10.216, 8.696], [6.415, 3.447, 3.814], [5.013, 9.011, 11.06], [7.624, 11.593, 1.823], [10.793, 2.368, 6.043], [10.125, 6.988, 12.406], [2.237, 9.702, 5.666], [5.687, 11.319, 6.789], [11.162, 0.105, 8.425], [4.323, 0.884, 9.114], [12.593, 0.447, 11.525], [10.255, 9.827, 7.761], [1.418, 4.001, 12.076], [11.013, 3.974, 11.25], [2.929, 12.675, 6.221], [5.032, 9.986, 3.994], [1.28, 10.603, 0.583], [3.343, 11.962, 11.475], [2.812, 8.34, 2.926], [1.468, 8.341, 10.804], [5.725, 0.393, 4.062], [6.986, 9.661, 8.595], [8.407, 4.989, 6.506], [7.545, 0.3, 8.984], [2.412, 11.713, 3.26], [10.505, 7.349, 5.808], [11.021, 5.049, 4.179], [0.996, 4.184, 2.48], [5.421, 7.521, 1.44], [0.847, 7.768, 7.616], [1.048, 5.453, 9.301], [7.522, 8.471, 5.851]]}}, "structure_relaxed_by_dft": {"cubic_cell_side_angstrom": 12.721, "positions_angstrom": {"Nb": [[4.61, 12.675, 1.405], [4.563, 8.427, 6.89], [7.653, 8.819, 2.981], [2.941, 6.11, 6.724], [11.659, 4.948, 1.054], [6.93, 6.871, 11.811], [7.987, 6.035, 3.742], [0.228, 10.465, 8.203], [10.998, 5.09, 7.898], [11.452, 2.472, 3.053], [1.498, 0.058, 8.776], [3.609, 4.713, 1.385], [0.033, 9.847, 3.268], [4.14, 2.327, 2.368], [6.926, 1.736, 1.362], [6.196, 4.565, 0.99], [5.598, 1.47, 6.798], [12.133, 12.518, 2.405], [9.509, 2.887, 8.592], [4.897, 10.163, 1.127], [7.868, 9.203, 0.343], [8.001, 2.126, 6.279]], "P": [[10.196, 1.419, 10.576], [12.277, 2.458, 0.602], [12.233, 9.442, 5.851], [9.08, 3.488, 4.264], [7.962, 6.74, 1.383], [4.133, 2.434, 4.943], [12.55, 6.196, 11.595], [1.162, 10.905, 10.584], [3.05, 8.486, 0.332], [5.348, 11.313, 9.723]], "Si": [[2.255, 1.707, 10.761], [5.929, 4.647, 10.985], [7.484, 11.051, 4.508], [3.258, 7.235, 9.149], [8.845, 7.356, 7.999], [0.607, 1.513, 6.746]], "Zr": [[10.552, 10.45, 1.084], [5.408, 4.559, 6.417], [8.998, 4.189, 1.587], [7.898, 2.698, 11.49], [6.472, 12.308, 11.876], [11.196, 7.24, 9.527], [0.689, 7.152, 4.517], [8.732, 8.623, 10.445], [9.916, 1.178, 0.595], [4.609, 2.378, 12.063], [6.499, 3.194, 8.803], [10.357, 7.628, 2.533], [3.577, 4.151, 9.549], [0.67, 7.294, 1.152], [9.33, 11.686, 11.044], [10.077, 10.322, 4.263], [5.344, 6.911, 4.594], [3.18, 4.807, 4.241], [1.504, 1.847, 4.214], [9.098, 0.845, 3.624], [3.808, 6.17, 11.762], [8.899, 12.272, 6.432], [5.964, 6.576, 8.811], [1.855, 1.236, 0.976], [2.816, 2.973, 7.162], [8.552, 5.347, 9.875], [12.379, 12.11, 5.404], [0.52, 4.485, 6.087], [0.068, 2.672, 9.09], [11.525, 9.829, 10.911], [3.172, 10.179, 8.747], [6.485, 3.47, 3.84], [5.029, 9.036, 11.156], [7.584, 11.584, 1.853], [10.859, 2.424, 6.011], [10.038, 6.848, 12.367], [2.19, 9.81, 5.767], [5.733, 11.308, 6.838], [11.2, 0.143, 8.382], [4.327, 0.858, 9.12], [12.538, 0.349, 11.466], [10.126, 9.906, 7.797], [1.369, 4.012, 12.003], [11.017, 3.939, 11.137], [3.01, 0.031, 6.169], [5.014, 10.047, 3.993], [1.269, 10.536, 0.644], [3.323, 11.93, 11.521], [2.835, 8.259, 3.08], [1.429, 8.288, 10.876], [5.757, 0.406, 4.096], [6.81, 9.496, 8.64], [8.444, 5.045, 6.481], [7.572, 0.311, 8.998], [2.332, 11.723, 3.284], [10.477, 7.428, 5.741], [11.044, 5.152, 4.062], [0.991, 4.214, 2.459], [5.344, 7.376, 1.534], [0.858, 7.825, 7.667], [0.96, 5.423, 9.246], [7.621, 8.583, 5.841]]}}, "run_times": ["tight r²SCAN relaxation in our DFT code, 6 runs (100 atoms): 39 to 143 s each on 16 vCPUs (AMD EPYC, Intel Xeon).", "r²SCAN relaxations in our DFT code at a strain of each sign, 18 runs (100 atoms): 49 to 196 s each on 16 vCPUs (AMD EPYC, Intel Xeon)."]}